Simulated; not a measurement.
{"formula": "Ba3GeS5", "space_group": "Pnma", "property": "the gap in a hybrid whose share of exact exchange follows the crystal's screening", "method": {"name": "a dielectric-dependent hybrid, starting from the crystal as relaxed in r²SCAN+rVV10", "program": "dft", "run_in": "DD-r²SCANH with spin–orbit coupling", "in_general": "DD-r²SCANH is r²SCAN with a share 1/ε∞ of exact exchange at every range. Elements beyond Ni bring spin–orbit coupling, except beside some lanthanides. Zero-point motion, narrowing wide gaps by up to 1 eV, is omitted. Allowing for both, over 39 solids (Riemelmoser et al., 2026, Nat. Commun. 17, 8323) its mean error was 0.1 eV for gaps under 4.5 eV and 0.4 above. HSE06 rivals it only below 2 eV. The DFT code gives the permittivity and the levels, and our own scripts find the band edges among them.", "caveats": ["This hybrid has no fitted number, but its authors chose r²SCAN as its base by agreement with measured band gaps, and this crystal may have been among those compared."]}, "values": {"band_gap_by_DD-r²SCANH_in_eV": 3.79, "excess_of_the_least_direct_gap_over_the_band_gap_by_DD-r²SCANH_in_eV": 0.11, "electronic_permittivity_by_r²SCAN": 4.97}, "structure": {"cell": {"a": 12.001, "b": 9.564, "c": 8.599}, "sites": [["Ba", "4c", 0.0203, 0.25, 0.1128], ["Ba", "8d", 0.182, 0.0179, 0.5761], ["Ge", "4c", 0.4008, 0.25, 0.8054], ["S", "4c", 0.2188, 0.25, 0.8493], ["S", "4c", 0.2657, 0.25, 0.3182], ["S", "4c", 0.4988, 0.25, 0.0201], ["S", "8d", 0.0557, 0.5593, 0.1801]], "relaxed_in": "r²SCAN+rVV10", "starting_structure": "a measured one from the Crystallography Open Database"}, "notes_on_the_results": {"notes": ["The DFT code calculated the crystal as relaxed in r²SCAN+rVV10, with no atom moved, in the dielectric-dependent hybrid DD-r²SCANH, which here is r²SCAN with 20.1% exact exchange at every range.", "That share is the inverse of the electronic permittivity, which by perturbation theory in r²SCAN is 4.97, the mean of the principal values 4.87, 4.98 and 5.05.", "Band gap in DD-r²SCANH, with spin–orbit coupling: 3.79 eV, indirect, from Γ to a point near k = (0, 0, 0.42). The least direct gap is 3.89 eV, at a point near k = (0, 0, 0.32). Without the coupling the band gap is 3.80 eV. The change that the coupling makes was found on a coarser k-mesh. Here k is in the reciprocal axes of the conventional cell."]}, "run_times": {"this_calculation": ["r²SCAN DFPT permittivity and Born charges with their ground state (36 atoms, 24 k-points, further k-points of its own for the field's response): 4 s on one H100 GPU.", "r²SCAN-based global hybrid single point with band energies, 2 runs (36 atoms, bands at 6 k-points): 4.5 min (4 k-points) and 8.0 min (8 k-points) on 32 vCPUs.", "r²SCAN+SOC single point with band energies (36 atoms, 8 k-points, with a search for the band edges over many further k-points): 56 s on 16 vCPUs (AMD EPYC).", "r²SCAN-based global hybrid+SOC single point with band energies (36 atoms, 4 k-points, bands at 2 k-points): 18 min on 32 vCPUs (AMD EPYC).", "Together these used 16 vCPU-hours and 4 s of an H100."]}}